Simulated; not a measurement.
{"formula": "NbFeSi", "space_group": "Pnma", "property": "plasma frequency and Fermi velocity", "method": {"name": "r²SCAN", "program": "The DFT code and BoltzTraP2 26.3.1", "known_error": "In our tests on 28 metals, its plasma frequencies missed the measured ones by 13% in the median and were mostly too high, most of all in the magnets Fe and FeSn, at 1.7 and 2.6 times the measured."}, "notes": ["BoltzTraP2 interpolated the bands from 2444 irreducible k-points. The sums over the Fermi surface are at 300 K, without spin–orbit coupling. The plasma frequency is Drude's, unscreened. All electrons are taken to have one mean free path λ, which isn't calculated. Correlations that make electrons heavier are left out.", "These are the figures of the magnetic order that is given, and can change much with that order.", "The remaining notes are on the crystal's structure and ground state.", "r²SCAN can give a metal moments that are too large, or that the real one lacks, and can choose the wrong order."], "caution": "The crystal's structure or ground state is in some doubt; see the notes after the results.", "values": {"plasma_frequency_eV": 2.46, "rms_fermi_velocity_1e5_m_per_s": 2.27, "resistivity_times_mean_free_path_1e-16_ohm_m2": 20.0, "lowest_plasma_frequency_eV": 2.35, "highest_plasma_frequency_eV": 2.53, "resistivity_times_mean_free_path_along_best_axis_1e-16_ohm_m2": 18.8, "resistivity_times_mean_free_path_along_worst_axis_1e-16_ohm_m2": 21.8}, "structure": {"cell": {"a": 6.33, "b": 3.517, "c": 7.475}, "sites": [["Nb", "4c", 0.0342, 0.25, 0.1677], ["Fe", "4c", 0.1355, 0.25, 0.5623], ["Si", "4c", 0.2654, 0.25, 0.8683]], "relaxed_in": "r²SCAN", "starting_structure": "a calculated one from the Materials Project"}, "ground_state": {"method": "r²SCAN", "program": "dft", "energy_above_hull_meV_per_atom": 0, "magnetic_order": "antiferromagnetic"}, "notes_on_the_results": {"notes": ["The plasma frequency is 2.53 eV along a, 2.50 along b and 2.35 along c, with a root mean square of 2.46. On their own k-mesh, these sums have 0.63 states per eV and atom at the Fermi level.", "The resistivity times λ is 18.8 × 10⁻¹⁶ Ω m² along a, 19.6 along b and 21.8 along c, with a harmonic mean of 20.0.", "The remaining notes are on the crystal's structure and ground state.", "Learned potentials relaxed some other structures of this formula and put them higher, and DFT didn't calculate them, so one may still be lower."]}, "run_times": {"this_property": ["r²SCAN single point with band energies, 11 runs (12 atoms, 540 k-points, spin-polarised): from 20 s (bands at 126 k-points) to 41 s (bands at 611 k-points) on 16 vCPUs (AMD EPYC), summing to 6.6 min.", "BoltzTraP2, band interpolation and Boltzmann transport, 4 runs (12 atoms): from 4 s (12 bands, 126 irreducible k-points) to 36 s (14 bands, 2,444 irreducible k-points) on 4 vCPUs (AMD EPYC), summing to 54 s.", "Together these used 1.8 vCPU-hours."]}}